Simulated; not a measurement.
{"formula": "Ag2CdGeSe4", "space_group": "I-42m", "property": "point defect", "of": {"defect": "Cd on Ag's site"}, "method": {"name": "HSE06 supercell at one k-point, with the atoms held where r²SCAN+rVV10 left them after a search in PBEsol, and corrected for its size", "program": "VASP 6.6.1, with our DFT code for the band gap and the permittivities, and pydefect 0.10.1 for the correction", "known_error": "This sort of defect wasn't checked systematically, but donors' levels deeper than 0.1 eV were 0.3 eV from measured ones on average, and anion vacancies' 0.5 eV."}, "notes": ["Charges from +1 to −1 were calculated, in a supercell of 48 atoms whose images lie 11.1 Å apart. There, at one mean-value k-point, away from Γ, VASP relaxed eleven defect structures with PBEsol, and then, with r²SCAN+rVV10, the best at each charge that the defect held. A relaxation stops, often at its first step in the second functional, once it is predicted to gain under 4 meV more in the first or 8 meV in the second, and that gain is counted. One that runs out of steps may have up to 50 meV left. The size correction (after Kumagai and Oba) uses a static permittivity of 10.2 to 11.7 by axis, from our DFT code's perturbation theory with r²SCAN. That functional gives this crystal a direct gap of only 0.32 eV, so the permittivity is a rough one, from a coarse k-mesh that avoids the points of high symmetry.", "Only the nearest neighbours are listed, so longer bonds may be left out.", "A shallow level's depth isn't the hybrid's own, since the model takes its mass and permittivity from the study in r²SCAN.", "The remaining notes are on the crystal's structure and ground state.", "r²SCAN+rVV10 puts Cu's and Ag's filled d levels too high, so such a compound's gap is typically 0.6 to 1.1 eV too narrow, and can close."], "caution": "Some of these results are doubtful; see the notes after them.", "values": {"host_band_gap_eV": 0.88, "stable_charges": [1, 0], "further_charges_may_be_stable": true, "transition_levels": [{"charges": "+1/0", "above_valence_band_eV": 0.86, "below_conduction_band_eV": 0.01, "kind": "shallow donor"}]}, "structure": {"cell": {"a": 5.856, "c": 12.126}, "sites": [["Ag", "4d", 0, 0.5, 0.25], ["Cd", "2a", 0, 0, 0], ["Ge", "2b", 0, 0, 0.5], ["Se", "8i", 0.2286, 0.2286, 0.3812]], "relaxed_in": "r²SCAN+rVV10", "starting_structure": "a calculated one, made by putting other elements into a structure from the Materials Project or the Crystallography Open Database and relaxing it with the learned potential PET-OMat"}, "ground_state": {"method": "r²SCAN+rVV10", "program": "our DFT code", "energy_above_hull_meV_per_atom": 21, "magnetic_order": "none"}, "notes_on_the_results": {"notes": ["VASP then ran HSE06 on two of the defect's structures and on the perfect cell, with the atoms held. Those are the states that were stable in r²SCAN or might become so, and the hybrid hasn't tested any other charge. The valence-band top is the perfect cell's highest level, moved by r²SCAN's step from its k-point to the true top, and the gap of 0.9 eV is HSE06's by our DFT code.", "As the Fermi level rises through the gap, the defect's charge goes from +1 to 0. (+1/0) is shallow: no deeper state of its electron was found, and a hydrogen-like model with a calculated band mass of 0.093 free-electron masses binds it by roughly 0.01 eV. No negative state was found to be stable in the gap.", "Counting from the valence-band top, the study from r²SCAN+rVV10's energies, in the same gap, has (+1/0) shallow, about 0.01 eV from the conduction-band bottom by a hydrogen-like model.", "At a charge of +1, it has 4 Se at 2.64 Å, where Ag had 4 Se at 2.62 Å.", "At a charge of −1 the extra electrons spread widely from each of the search's usual starting structures that settled in PBEsol, whose conduction band lies too low. So four distorted starting structures were relaxed again at a k-point where that band lies 0.23 eV higher. The lowest structure that kept those electrons localised gave no such state back at the usual k-point, with its atoms held. A DX centre isn't ruled out."]}, "run_times": {"this_property": ["Our DFT code, r²SCAN single point, 2 runs (8 atoms): 10 s (75 k-points) and 18 s (200 k-points) on 4 vCPUs (AMD EPYC).", "Our DFT code, r²SCAN single point with band energies, 3 runs (8 atoms): from 12 s (147 k-points, bands at 3 k-points) to 26 s (147 k-points, bands at 70 k-points) on 4 vCPUs (AMD EPYC), summing to 50 s.", "Our DFT code, HSE06 single point with band energies (8 atoms, 75 k-points, bands at 1 k-point): 52 s on 16 vCPUs (AMD EPYC).", "Our DFT code, HSE06 single point (8 atoms, 75 k-points): 32 s on 16 vCPUs (AMD EPYC).", "Our DFT code, r²SCAN DFPT permittivity and Born charges with their ground state (8 atoms, 75 k-points): 15 min on 4 vCPUs (AMD EPYC).", "Our DFT code, r²SCAN DFPT Γ-point phonons with their ground state (8 atoms, 75 k-points): 15 min on 16 vCPUs (AMD EPYC).", "pydefect, finite-size charge corrections, 17 runs: 2 to 4 s each on 4 vCPUs (AMD EPYC), summing to 43 s.", "Its runs, timed or not, include those on the perfect crystal, and the semilocal search for the defect's structures."]}}